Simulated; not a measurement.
{"what": "The least recoil energy that knocks H off a surface, as in sputtering and in the ion step of plasma atomic layer etching", "surface": "bare W(110), then modified (added H: 3 in the cell, or 3.5 per nm²)", "kick": "It's given to the H atom, along the outward normal.", "series": "Other records change the material, its ending, the modifier, its coverage, the kicked atoms or the angle.", "method": "Born–Oppenheimer molecular dynamics in plane-wave PAW DFT, with r²SCAN in VASP, a cutoff of 400 eV and no dipole correction. It has a shifted 2×2 mesh, Gaussian smearing of 0.2 eV, whose free energy it follows, and the PAW files H and W.", "search": "The kicked atoms are given one common velocity, and the rest start still, at 0 K. Velocity Verlet moves them on VASP's forces, with no thermostat and a time step that keeps each move under about 0.1 Å. As bonds stretch, the electrons are solved again from spin-polarised starts, and a lower state is taken. A trial near the threshold then goes back to about where that state became the lower. The energy that it still gains is added to the outward motion of the kicked atoms and their ligands. A trial ends once the leading atom has turned back, or has come clear, with whatever it carries, by 2.5 Å more than the covalent radii's sum and at least 4 Å, or by 0.8 Å less once it's over the whole slab and pulled by under 0.2 eV/Å. One that does neither in 1.6 ps or 700 steps, or that nears the slab's next image, counts as not leaving. One that is clear counts as leaving if it has energy to spare. That is its kinetic energy along the normal, less the binding that remains and the numerical drift of the total energy, of which a hot molecule, or one with atoms that weren't kicked, is charged only its rise's share. The binding comes from the slab and the fragment calculated apart, each neutral and as it stands. Kicks are tried until one that takes it off and one that doesn't lie within 6%. That assumes that a stronger kick never does less, which can fail where the atom runs into others or can take them with it. Where that seemed likely, a weaker kick was tried too.", "limits": "This is one site and one direction, and counts only the first flight. What leaves is taken to be neutral, and the electrons stay in their lowest state that was found. Their total spin is free to change, which a real flight may be too quick for, and would then cost more. There are no vibrations, which would spread the threshold, and no spin–orbit coupling, which would lower it for a heavy open-shell atom. It isn't the ion energy at which sputtering begins, since an ion passes on only part of its energy, and that has to be turned outwards.", "check_against_measurements": "Three thresholds in r²SCAN were checked against electron-beam damage. A threshold's largest part is the energy to free an atom, which was checked by 24 elements' cohesive energies, without zero-point or spin–orbit terms. In r²SCAN those are a mean of 0.36 eV (6%) off, and the differences between elements 0.51 eV (25%), of which 94% have the right sign. The three thresholds meet the marks that were set beforehand, but those differences miss theirs, of 20%, so a comparison between elemental solids is rough. Its bonds to other elements weren't checked.", "slab": "W₆₀H₃, over 85 Å². The slab was cut from the bulk crystal, with 5 atomic layers. The lowest 2 are held at the bulk's places. The modified layer is the lowest, in r²SCAN+rVV10 in our DFT code, of those that learned potentials proposed after 7,486 trial structures. A plasma leaves a layer that is less ordered, and often thicker. Its lattice is r²SCAN+rVV10's, from our DFT code. Its free atoms were relaxed in r²SCAN in VASP, to a largest force of 0.04 eV/Å.", "threshold_in_r²SCAN": {"eV": 3.26, "between_eV": [3.177, 3.352], "found": "as the middle of those two kicks, to within 2.7%", "the_H_leaves_just_above_it_as": "H", "ratio_to_the_frozen_removal_energy": 1.01}, "the_kicked_atoms": {"about": "In r²SCAN, before the kick. Bonds are judged by distance, up to 1.25 times the covalent radii's sum, but none is counted between a compound's cations, and only one for an H on a non-metal. Bader's charges scatter by about 0.1 e between like atoms.", "kicked_mass_Da": 1.0, "depth_of_the_H_under_the_highest_atom_Å": 0.0, "bonds_to_the_rest_Å": {"H–W": [1.92, 2.02, 2.04]}, "Bader_charges_e": {"the_kicked_H": -0.45, "mean_of_the_atoms_that_hold_it": {"W": 0.08}}}, "frozen_removal_energy": {"about": "The energy to take the kicked atoms far away with every atom frozen, theirs and the slab's, as single points on the r²SCAN structure. The slab and the free atoms are each neutral, and each the lowest that a few starting spins led to. The other methods start from r²SCAN's electronic states, and only rVV10 has long-range dispersion. Nothing relaxes, so it's more than a desorption energy.", "eV": {"r²SCAN": 3.23, "r²SCAN+rVV10": 3.27, "PBEsol": 3.31, "RPBE": 2.96}, "the_methods": "agree that it costs energy", "spread_eV": 0.35, "spread_%_of_r²SCAN's": 10.9, "moments_in_r²SCAN_μB": {"free H": 1, "the slab that is left": 0.05}}, "trials_in_r²SCAN": [{"kick_eV": 3.177, "outcome": "the H turned back", "after_fs": 43, "steps_calculated": 42, "highest_rise_Å": 2.54, "gained_by_changes_of_spin_state_eV": 0.01, "drift_of_the_total_energy_%_of_the_kick": -0.4}, {"kick_eV": 3.352, "outcome": "H leaves", "after_fs": 22, "steps_calculated": 35, "highest_rise_Å": 2.66, "kinetic_energy_along_the_normal_eV": 0.16, "binding_that_remains_eV": 0.09, "spare_eV": 0.08, "gained_by_changes_of_spin_state_eV": 0.01, "drift_of_the_total_energy_%_of_the_kick": -0.3}, {"kick_eV": 4.821, "outcome": "H leaves", "after_fs": 12, "steps_calculated": 34, "highest_rise_Å": 2.67, "kinetic_energy_along_the_normal_eV": 1.65, "binding_that_remains_eV": 0.09, "spare_eV": 1.57, "gained_by_changes_of_spin_state_eV": 0.02, "drift_of_the_total_energy_%_of_the_kick": -0.2}], "the_slowest_flight_that_left": {"about": "In r²SCAN, after the kick of 3.352 eV. The rise, the kinetic energy and the pull are along the normal, for the centre of mass of the kicked atoms with any ligands that hung on them, less any that have broken away. Their moment is that within the PAW spheres, which hold only part of it.", "columns": ["fs", "rise_Å", "kinetic_energy_eV", "the_cell's_potential_energy_eV", "pull_back_eV_per_Å", "moment_μB"], "rows": [[2.18, 0.54, 2.81, 0.54, 1.75, 0.0], [4.72, 1.07, 1.76, 1.58, 2.05, 0.0], [8.14, 1.58, 0.78, 2.55, 1.68, 0.0], [12.28, 2.01, 0.39, 2.91, 0.61, 0.31], [20.51, 2.58, 0.17, 3.12, 0.21, 0.36]], "hardest_pull_eV_per_Å": 2.08, "at_a_rise_of_Å": 0.98, "as_H_comes_clear": {"angle_from_the_normal_deg": 26, "kinetic_energy_of_its_sideways_motion_eV": 0.04, "kinetic_energy_of_the_slab_eV": 0.01, "largest_move_of_an_atom_of_the_slab_Å": 0.02}}, "least_energy_of_a_particle_that_could_give_the_kick": {"about": "By the kinematics of one elastic head-on collision, from the r²SCAN threshold. They hold only for one direct hit from behind the atom, as by an electron that has crossed a thin foil, and aren't thresholds for a plasma's ions.", "an_ion_eV": {"He": 5.08, "Ne": 18.0, "Ar": 34.0, "Kr": 69.5, "Xe": 108.0}, "an_electron_keV": 1.5}, "tests_of_the_method": {"The frozen removal energy in r²SCAN on a shifted 4×4 mesh": {"eV": 3.22, "difference_eV": -0.01, "difference_%": -0.2}}, "structure": {"about": "In Å, with atoms counted from 0.", "cell": [[10.485, 0.0, 0.0], [-3.813, 8.088, 0.0], [0.0, 0.0, 23.9]], "symbols": ["W", "W", "W", "W", "W", "W", "W", "W", "W", "W", "W", "W", "W", "W", "W", "W", "W", "W", "W", "W", "W", "W", "W", "W", "W", "W", "W", "W", "W", "W", "W", "W", "W", "W", "W", "W", "W", "W", "W", "W", "W", "W", "W", "W", "W", "W", "W", "W", "W", "W", "W", "W", "W", "W", "W", "W", "W", "W", "W", "W", "H", "H", "H"], "positions": [[-0.477, 4.718, 2.0], [0.0, 7.414, 2.0], [1.43, 0.674, 2.0], [1.906, 3.37, 2.0], [2.383, 6.066, 2.0], [4.289, 2.022, 2.0], [4.766, 4.718, 2.0], [5.242, 7.414, 2.0], [6.672, 0.674, 2.0], [7.149, 3.37, 2.0], [-2.86, 6.066, 2.0], [-0.953, 2.022, 2.0], [0.953, 5.392, 4.235], [5.242, 0.0, 4.235], [2.86, 1.348, 4.235], [3.336, 4.044, 4.235], [3.813, 6.74, 4.235], [5.719, 2.696, 4.235], [6.196, 5.392, 4.235], [0.0, 0.0, 4.235], [8.102, 1.348, 4.235], [-1.906, 4.044, 4.235], [-1.43, 6.74, 4.235], [0.477, 2.696, 4.235], [2.381, 6.065, 6.469], [6.674, 0.675, 6.47], [4.288, 2.021, 6.47], [4.769, 4.717, 6.472], [5.241, 7.412, 6.47], [7.147, 3.369, 6.469], [-2.858, 6.067, 6.47], [1.428, 0.673, 6.469], [-0.95, 2.021, 6.472], [-0.478, 4.716, 6.47], [0.003, 7.413, 6.472], [1.908, 3.371, 6.47], [3.805, 6.737, 8.709], [8.108, 1.349, 8.706], [5.718, 2.689, 8.711], [6.206, 5.385, 8.702], [-0.001, -0.007, 8.712], [-1.914, 4.041, 8.709], [-1.424, 6.741, 8.706], [2.852, 1.345, 8.709], [0.487, 2.689, 8.702], [0.953, 5.385, 8.711], [5.253, -0.007, 8.702], [3.342, 4.045, 8.706], [5.247, 7.388, 10.839], [-0.922, 2.01, 10.866], [7.136, 3.389, 10.87], [-2.855, 6.038, 10.873], [1.417, 0.693, 10.87], [-0.472, 4.692, 10.839], [0.031, 7.402, 10.866], [4.294, 1.996, 10.839], [1.911, 3.342, 10.873], [2.37, 6.085, 10.87], [6.677, 0.646, 10.873], [4.797, 4.706, 10.866], [7.818, 1.937, 11.93], [2.099, -0.759, 11.93], [3.052, 4.633, 11.93]], "held_atoms": [0, 1, 2, 3, 4, 5, 6, 7, 8, 9, 10, 11, 12, 13, 14, 15, 16, 17, 18, 19, 20, 21, 22, 23], "kicked_atoms": [60], "direction_of_the_kick": [0, 0, 1], "moves_of_over_0.2_Å_by_the_end_of_the_trial_at_3.352_eV": {"H 60": [-0.23, 0.38, 2.66]}}, "run_times": ["r²SCAN relaxation in VASP (63 atoms): 1,151 s on 32 vCPUs (AMD EPYC).", "single point in VASP (r²SCAN), 6 runs (62 to 63 atoms): 241 to 797 s each on 32 vCPUs (AMD EPYC, Intel Xeon).", "single points of a free atom or molecule in VASP, in several spin states (r²SCAN) (1 atoms): 19 s on 16 vCPUs (Intel Xeon).", "a leg of a r²SCAN trajectory in VASP, 4 runs (63 atoms): 892 to 5,009 s each on 32 vCPUs (AMD EPYC, Intel Xeon).", "single points in VASP (r²SCAN, r²SCAN+rVV10, PBEsol, RPBE), 2 runs (62 to 63 atoms): 321 to 425 s each on 32 vCPUs (AMD EPYC).", "single points of a free atom or molecule in VASP, in several spin states (r²SCAN, r²SCAN+rVV10, PBEsol, RPBE) (1 atoms): 44 s on 16 vCPUs (Intel Xeon).", "r²SCAN single point in VASP, with Bader's charges by critic2 (63 atoms): 252 s on 32 vCPUs (Intel Xeon)."]}